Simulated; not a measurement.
{"formula": "Cu2InGaTe4", "space_group": "I-4", "property": "electric field gradients and quadrupole couplings", "method": {"name": "r²SCAN+rVV10", "program": "dft", "known_error": "In our tests on 74 crystals, 83 quadrupole couplings of various elements lay typically 10% from the measured ones, and within 25% four times in five, though small ones can be far off."}, "notes": ["The gradients are for atoms at rest. Vzz is the tensor's principal value of largest size. A coupling is the size of eQVzz/h, for the isotope's tabulated quadrupole moment Q (Stone, IAEA, INDC(NDS)-0833, 2021). A site's number counts its element's sites in the structure's order.", "Spin–orbit coupling is left out, which can move the gradients at and beside In and Te. In our tests it moved some heavy elements' by next to nothing, and Bi's in Bi₂Se₃ by over half.", "The remaining notes are on the crystal's structure and ground state.", "r²SCAN+rVV10 puts Cu's and Ag's filled d levels too high, so such a compound's gap is typically 0.6 to 1.1 eV too narrow, and can close.", "With spin–orbit coupling a gap in r²SCAN+rVV10 is usually too narrow, so it needn't be nearer the real one than the gap without."], "values": {"sites": {"Cu1": {"Vzz_1e21_V_per_m2": -0.26, "asymmetry": 0.0, "Vzz_axis": "along c", "isotope": "63Cu", "quadrupole_coupling_size_MHz": 1.4, "highest_NQR_line_MHz": 0.701}, "Cu2": {"Vzz_1e21_V_per_m2": 0.77, "asymmetry": 0.0, "Vzz_axis": "along c", "isotope": "63Cu", "quadrupole_coupling_size_MHz": 4.1, "highest_NQR_line_MHz": 2.05}, "In": {"Vzz_1e21_V_per_m2": -0.43, "asymmetry": 0.0, "isotope": "115In", "quadrupole_coupling_size_MHz": 8.04, "highest_NQR_line_MHz": 1.34}, "Ga": {"Vzz_1e21_V_per_m2": 0.49, "asymmetry": 0.0, "isotope": "69Ga", "quadrupole_coupling_size_MHz": 2.04, "highest_NQR_line_MHz": 1.02}, "Te": {"Vzz_1e21_V_per_m2": -25.5, "asymmetry": 0.69}}}, "structure": {"cell": {"a": 6.096, "c": 12.202}, "sites": [["Cu", "2a", 0, 0, 0], ["Cu", "2c", 0, 0.5, 0.25], ["In", "2b", 0, 0, 0.5], ["Ga", "2d", 0, 0.5, 0.75], ["Te", "8g", 0.2273, 0.2377, 0.1299]], "relaxed_in": "r²SCAN+rVV10", "starting_structure": "a calculated one from the Materials Project"}, "ground_state": {"method": "r²SCAN+rVV10", "program": "dft", "energy_above_hull_meV_per_atom": 4, "magnetic_order": "none"}, "notes_on_the_results": {"notes": ["By Löwdin's projections, Cu1's d orbitals hold 9.84 electrons, and dxy + dx²−y² − (dxz + dyz)/2 − dz² is +0.01, with z along the axis of Vzz; Cu2's d orbitals hold 9.84 electrons, and dxy + dx²−y² − (dxz + dyz)/2 − dz² is +0.01, with z along the axis of Vzz. These counts move charge from anions to cations, so they compare only between sites with like neighbours, and to about 0.03 electron. A positive imbalance makes Vzz more positive, but uneven p orbitals, which aren't counted, often outweigh it."]}, "run_times": {"this_property": ["r²SCAN+rVV10 single point with electric field gradients (8 atoms, 200 k-points): 38 s on 4 vCPUs (AMD EPYC).", "r²SCAN+rVV10 single point (8 atoms, 200 k-points): 40 s on 4 vCPUs (AMD EPYC).", "Together these used 5.2 vCPU-minutes."]}}